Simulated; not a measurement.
{"formula": "Mg2Si2AsP3", "space_group": "C2", "property": "Bader charges", "method": {"name": "r²SCAN, with Bader's analysis of the density", "program": "our DFT code", "known_error": "In our tests on over 100 crystals, our DFT code's and VASP's mean charges of an element differed by 0.01 e in the median, and by about 0.3 e at most, in perchlorates, where our DFT code's match a calculation with all the electrons."}, "notes": ["A Bader charge is not an oxidation state: in a salt it's usually smaller, and in an alloy it also counts how the atoms share the space.", "Our own script averages the atoms' charges, and gives any maximum of the density on a bond between two like atoms of a non-metal or metalloid to those atoms.", "The remaining notes are on the crystal's structure and ground state.", "The gap in r²SCAN is typically 20 to 30% too narrow, by our tests."], "values": {"mean_charges_e": {"Mg": 1.62, "Si": 1.97, "As": -1.56, "P": -1.87}, "mean_basin_volumes_Å3": {"Mg": 6.9, "Si": 9.8, "As": 35.4, "P": 34.3}}, "structure": {"cell": {"a": 11.772, "b": 5.751, "c": 5.789, "beta": 118.86}, "sites": [["Mg", "4c", 0.129, 0, 0.8723], ["Si", "4c", 0.127, 0.512, 0.3821], ["As", "2a", 0, 0.2939, 0], ["P", "2b", 0, 0.7171, 0.5], ["P", "4c", 0.2502, 0.2594, 0.7063]], "relaxed_in": "r²SCAN", "starting_structure": "a calculated one from the Open Quantum Materials Database"}, "ground_state": {"method": "r²SCAN", "program": "our DFT code", "energy_above_hull_meV_per_atom": 3, "magnetic_order": "none"}, "run_times": {"this_property": ["Our DFT code, r²SCAN single point with Bader charges (8 atoms, 245 k-points): 28 s on 4 vCPUs (Intel Xeon)."]}}